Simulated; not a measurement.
{"formula": "Co2Ga2Sn", "space_group": "P-3m1", "property": "band gap", "method": {"name": "HSE06, without phonons or spin–orbit coupling", "program": "dft", "known_error": "In our tests HSE06 closed several narrow gaps, of up to 0.3 eV, and an optical one of 0.75 eV. A zero can also be false where the real crystal has a lower symmetry."}, "notes": ["The remaining notes are on the crystal's structure and ground state.", "r²SCAN puts the magnetic metals Cr, Fe and Co too low in energy beside many of their compounds, so one that has been made can seem unstable, most of all where that element is among its competing phases. r²SCAN puts grey tin, the reference for Sn, about 0.1 eV per atom too far below white tin, the metal (against the real difference in Mehl et al., arXiv:2010.07168). So a metal's formation energy can be about 0.1 eV too high for each Sn atom, as our fit to measured intermetallics also finds, with a wide scatter. That changes its energy above the hull only where elemental Sn is a competing phase.", "r²SCAN can give a metal moments that are too large, or that the real one lacks, and can choose the wrong order."], "caution": "The crystal's structure or ground state is in some doubt; see the notes after the results.", "structure": {"cell": {"a": 4.2, "c": 4.875}, "sites": [["Co", "2d", "1/3", "2/3", 0.143], ["Ga", "2d", "1/3", "2/3", 0.6332], ["Sn", "1a", 0, 0, 0]], "relaxed_in": "r²SCAN", "starting_structure": "a guess, made by putting other elements into a known structure and scaling its cell"}, "values": {"band_gap_eV": 0.0}, "ground_state": {"method": "r²SCAN", "program": "dft", "energy_above_hull_meV_per_atom": 126, "band_gap_eV": 0.0, "band_gap_with_spin_orbit_eV": 0.0, "magnetic_order": "antiferromagnetic"}, "notes_on_the_results": {"notes": ["HSE06's result is from a start with a U on the d or f orbitals (but none in the result), which ends 12 meV per atom below the usual start, with no atom moved.", "The remaining notes are on the crystal's structure and ground state.", "In its magnetic order, a distortion strains the crystal by up to 0.4% and shifts atoms by up to 0.01 Å, which is averaged out in the structure that is given."]}, "run_times": {"this_property": ["HSE06 single point with band energies, 2 runs (10 atoms, 96 k-points, bands at 7 k-points, spin-polarised): 7.3 to 48 min each on 16 vCPUs (AMD EPYC).", "HSE06 single point (10 atoms, 96 k-points, spin-polarised): 4.5 min on 16 vCPUs (AMD EPYC).", "Together these used 16 vCPU-hours."]}}